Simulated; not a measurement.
{"material": "amorphous SiO₂/largely crystalline HfO₂ with an oxide layer of 50% La and 50% Pm", "family": "dipole layers between amorphous silica and largely crystalline hafnia", "design": {"dopant": "La", "codopant": "Pm", "share": 50}, "added_cations_1e14_per_cm2": {"La": 3.63, "Pm": 3.63}, "method": "Learned potentials made this structure. NEP89 quenched the two films, and PET-MAD relaxed them, and then, with every mass set to 25 u, melted the middle of the stack at 5000 K, held it at 3200 K for 4.5 ps, cooled it to 1400 K in 9 ps and then to 100 K, and relaxed it. r²SCAN in our DFT code at 500 eV (PAW, Γ point, dipole correction) then relaxed it for up to 12 steps, towards 0.12 eV/Å. Atoms tagged 0 stayed where the potentials put them, and those tagged 2 moved as one body. The undoped stacks' and crystalline oxides' values were calculated beforehand in our DFT code, with the same PAW files. A threshold shift is the vacuum step of a blank, which is the same stack with a layer of HfO₂, less this stack's. The learned potential is poor for open 4f shells, so it melted La in place of Pm, and only the DFT relaxation tells the two apart. There Pm is trivalent, with its 4f electrons held in the core, so their levels are left out of the gap.", "check_against_measurements": "This method missed its check: for six elements, differences between mean shifts were 0.32 V off, where 0.25 was allowed and predicting no change gives 0.44. That supports a large change's direction, and not its size. The other quantities are unchecked. No measured shift was compared for Pm.", "limits": "There is no silicon channel, gate metal or fixed charge, and the layer was put at the interface by hand. The potentials have no explicit long-range electrostatics. PET-MAD's energies favour large dipoles more than r²SCAN's do, so it probably exaggerates differences between layers. The slab's free faces can set its gap. The melt's height is fixed by an assumed volume for each oxide, which the added thickness mostly repeats.", "note": "This is one small glass. Its step scatters from glass to glass by 0.6 to 1.2 V, depending on the layer, so only the mean of many is a prediction. A state's shares are as our DFT code divides it among the atoms, and another division would give other shares.", "caution": "Some of these results are doubtful; see the notes after them.", "zero_of_the_shifts": "The blank only adds HfO₂ to HfO₂, which should shift nothing, yet its vacuum step lies 0.26 ± 0.05 V from that of the stack with no layer, for an unknown cause. So the zero of these shifts is unsure by about that much, and those from the blank were mostly more negative than the measured ones.", "threshold_shift_of_all_cells_V": {"mean": -0.675, "standard_error": 0.064, "cells": 128, "mean_from_the_stack_with_no_layer": -0.411}, "r2SCAN": {"vacuum_step_hafnia_less_silica_eV": -0.792, "slab_gap_eV": 3.903, "highest_filled_state_shares": {"O": 0.94, "Si": 0.03, "Hf": 0.01, "La": 0.02, "Pm": 0.01}, "lowest_empty_state_shares": {"O": 0.41, "Si": 0.0, "Hf": 0.59, "La": 0.0, "Pm": 0.0}, "threshold_shift_V": 0.338, "largest_force_left_eV_per_angstrom": 0.077, "dopants": {"La": {"effective_coordination_number": 5.1, "oxygen_bond_angstrom": 2.388, "share_of_its_oxygens_on_Si": 0.65, "share_of_its_oxygens_on_Hf": 0.48}, "Pm": {"effective_coordination_number": 5.61, "oxygen_bond_angstrom": 2.389, "share_of_its_oxygens_on_Si": 0.32, "share_of_its_oxygens_on_Hf": 0.77}}, "Si_O_Si_bridges": 41, "oxygens_on_one_Si": 14, "O_O_bonds": 0}, "structure_from_the_learned_potentials": {"cell_angstrom": [10.5, 10.5, 30.0], "elements": "O O Si Si Si O O O Si O O Si O O Si O Si O Si Si O O O O O Si O Si O O O O Si O Si Si O O Si O O O O Si O O O O O O Si O O Si O O O O O O Si O Si O Si Si O O O Si Si O O O O O O O Hf O O Hf O Hf O Hf Hf O Hf O Hf Hf O O Hf O O O Hf O O O O O O Hf O O Hf O O Hf O O Hf O Hf O Hf O Hf Hf Hf O Hf O Hf O O O Hf O O O O O O O O O Hf O O Hf O La Pm O La Pm Pm O Pm O O La O O La O O O O O", "tags": "11100011100110011011101000011110000000100010011110101111001111101011100022111121112122111221121122212221122111211111211112212211121212112211111211111111111111111111", "positions_angstrom": [[3.746, 8.3, 11.561], [9.431, 0.726, 10.984], [0.638, 6.554, 11.318], [5.177, 0.056, 7.083], [10.236, 8.836, 7.469], [8.065, 0.122, 8.782], [2.113, 6.078, 14.494], [1.748, 9.929, 10.446], [6.232, 0.876, 12.756], [1.141, 4.42, 7.863], [4.697, 5.555, 5.902], [0.633, 5.56, 13.991], [7.768, 0.312, 13.113], [2.021, 5.082, 5.498], [1.091, 3.98, 6.296], [7.615, 6.289, 15.835], [1.204, 10.199, 14.177], [6.965, 6.523, 7.046], [9.08, 10.038, 9.908], [4.804, 4.06, 9.552], [1.19, 7.907, 11.908], [5.476, 10.496, 8.646], [7.868, 6.862, 9.377], [4.266, 1.364, 6.684], [8.49, 2.088, 7.053], [3.159, 6.142, 6.028], [2.283, 10.496, 5.712], [5.156, 0.95, 9.94], [1.222, 6.168, 9.845], [1.224, 2.107, 10.404], [5.31, 4.587, 11.032], [9.384, 10.019, 6.673], [2.674, 8.983, 6.226], [4.204, 9.258, 6.804], [2.622, 1.268, 6.696], [8.585, 3.684, 6.71], [8.774, 4.814, 7.89], [2.877, 6.382, 7.616], [2.138, 0.915, 9.893], [6.706, 0.15, 6.477], [2.934, 7.616, 5.344], [1.292, 8.655, 7.058], [10.204, 10.237, 13.442], [8.154, 0.487, 7.204], [1.854, 2.555, 6.118], [8.49, 8.938, 10.89], [3.232, 4.524, 9.424], [6.03, 0.408, 11.185], [1.469, 8.963, 18.038], [9.471, 7.399, 7.276], [3.256, 5.088, 15.241], [7.084, 4.106, 6.119], [7.181, 7.264, 12.082], [9.25, 0.817, 12.661], [5.317, 2.516, 9.495], [1.267, 9.067, 15.326], [10.009, 3.853, 5.863], [5.543, 4.683, 8.266], [2.301, 10.002, 13.025], [9.544, 6.488, 11.189], [8.198, 7.355, 10.882], [7.815, 3.709, 10.858], [2.364, 9.063, 11.684], [2.164, 1.002, 8.256], [6.605, 3.89, 11.889], [2.068, 5.464, 8.679], [9.498, 2.365, 12.966], [3.645, 0.974, 10.459], [6.849, 4.886, 13.126], [8.352, 6.4, 7.908], [6.032, 5.204, 6.792], [10.206, 9.215, 9.05], [9.319, 3.338, 23.011], [1.813, 10.198, 22.392], [1.844, 1.639, 20.757], [10.024, 6.632, 18.648], [8.05, 3.937, 18.038], [2.531, 5.144, 20.787], [3.256, 8.599, 22.841], [10.424, 8.598, 20.526], [10.298, 5.268, 20.966], [0.502, 10.417, 16.937], [9.897, 8.682, 24.656], [5.824, 3.749, 21.577], [1.844, 1.603, 24.317], [3.024, 1.562, 22.654], [8.993, 1.975, 18.634], [5.049, 5.733, 21.781], [5.758, 6.945, 16.328], [4.073, 3.38, 22.807], [8.63, 1.419, 22.806], [0.347, 0.033, 20.727], [9.818, 1.688, 16.859], [6.754, 4.754, 23.552], [5.833, 0.07, 21.753], [4.448, 1.369, 20.962], [9.71, 7.032, 22.77], [7.156, 7.745, 24.582], [5.881, 6.618, 23.63], [10.272, 3.549, 19.053], [9.824, 10.173, 22.516], [1.448, 3.554, 22.518], [1.924, 8.65, 24.471], [9.463, 1.549, 20.907], [2.15, 6.622, 18.8], [0.57, 6.925, 24.231], [1.667, 6.814, 22.532], [7.089, 1.528, 18.581], [6.014, 7.332, 20.632], [7.707, 4.46, 21.03], [1.836, 5.029, 24.54], [3.493, 1.549, 19.075], [6.718, 2.725, 15.877], [0.136, 4.339, 14.917], [6.145, 3.151, 17.667], [6.662, 8.733, 17.003], [8.663, 5.242, 22.772], [4.453, 2.039, 17.415], [1.182, 3.626, 20.449], [3.03, 3.583, 14.841], [1.027, 6.957, 20.463], [2.967, 5.175, 22.832], [0.456, 3.387, 24.212], [5.933, 8.042, 14.578], [8.326, 8.541, 23.177], [9.839, 1.422, 24.499], [3.315, 8.474, 18.68], [4.006, 8.133, 16.812], [7.436, 6.688, 19.396], [7.323, 10.335, 23.175], [3.708, 5.167, 18.723], [9.86, 5.212, 24.552], [5.339, 0.328, 13.946], [5.34, 8.39, 22.394], [7.413, 6.954, 22.158], [2.823, 8.322, 20.832], [3.885, 6.765, 23.892], [4.251, 0.022, 23.079], [5.08, 3.769, 19.707], [2.494, 3.48, 18.876], [8.823, 5.19, 19.383], [6.773, 1.965, 22.062], [4.641, 5.818, 14.92], [0.631, 10.272, 24.105], [4.216, 10.205, 18.762], [8.115, 4.126, 14.931], [1.51, 2.961, 16.449], [9.535, 8.957, 16.564], [5.079, 6.84, 12.768], [8.411, 8.689, 18.557], [5.128, 10.318, 16.152], [6.698, 9.276, 20.434], [8.261, 8.217, 14.535], [5.318, 5.098, 17.433], [0.854, 5.267, 12.348], [10.013, 3.407, 10.95], [6.213, 2.491, 12.628], [2.726, 5.225, 16.81], [0.912, 7.127, 16.662], [10.094, 6.758, 14.261], [1.308, 0.972, 15.175], [1.877, 1.066, 17.955], [4.67, 6.976, 19.228], [9.927, 0.109, 18.87]]}, "structure_after_r2SCAN": {"cell_angstrom": [10.5, 10.5, 30.0], "elements": "O O Si Si Si O O O Si O O Si O O Si O Si O Si Si O O O O O Si O Si O O O O Si O Si Si O O Si O O O O Si O O O O O O Si O O Si O O O O O O Si O Si O Si Si O O O Si Si O O O O O O O Hf O O Hf O Hf O Hf Hf O Hf O Hf Hf O O Hf O O O Hf O O O O O O Hf O O Hf O O Hf O O Hf O Hf O Hf O Hf Hf Hf O Hf O Hf O O O Hf O O O O O O O O O Hf O O Hf O La Pm O La Pm Pm O Pm O O La O O La O O O O O", "tags": "11100011100110011011101000011110000000100010011110101111001111101011100022111121112122111221121122212221122111211111211112212211121212112211111211111111111111111111", "positions_angstrom": [[3.706, 8.139, 11.409], [9.388, 0.727, 10.963], [0.598, 6.513, 11.253], [5.177, 0.056, 7.083], [10.236, 8.836, 7.469], [8.065, 0.122, 8.782], [2.095, 6.056, 14.268], [1.794, 9.814, 10.299], [6.189, 0.837, 12.73], [1.141, 4.42, 7.863], [4.697, 5.555, 5.902], [0.614, 5.485, 13.839], [7.729, 0.279, 13.106], [2.021, 5.082, 5.498], [1.091, 3.98, 6.296], [7.583, 6.259, 15.696], [1.212, 10.144, 13.978], [6.965, 6.523, 7.046], [9.072, 10.03, 9.897], [4.791, 4.047, 9.536], [1.141, 7.862, 11.853], [5.476, 10.496, 8.646], [7.819, 6.867, 9.363], [4.266, 1.364, 6.684], [8.49, 2.088, 7.053], [3.159, 6.142, 6.028], [2.283, 10.496, 5.712], [5.137, 0.932, 9.94], [1.193, 6.2, 9.781], [1.192, 2.0, 10.414], [5.344, 4.564, 11.0], [9.384, 10.019, 6.673], [2.674, 8.983, 6.226], [4.204, 9.258, 6.804], [2.622, 1.268, 6.696], [8.585, 3.684, 6.71], [8.774, 4.814, 7.89], [2.877, 6.382, 7.616], [2.144, 0.85, 9.882], [6.706, 0.15, 6.477], [2.934, 7.616, 5.344], [1.292, 8.655, 7.058], [10.19, 10.197, 13.311], [8.154, 0.487, 7.204], [1.854, 2.555, 6.118], [8.502, 8.918, 10.872], [3.221, 4.534, 9.436], [6.034, 0.363, 11.154], [1.33, 8.908, 17.825], [9.471, 7.399, 7.276], [3.216, 5.019, 14.989], [7.084, 4.106, 6.119], [7.237, 7.267, 12.104], [9.196, 0.799, 12.63], [5.246, 2.493, 9.462], [1.228, 9.01, 15.122], [10.009, 3.853, 5.863], [5.543, 4.683, 8.266], [2.324, 9.946, 12.851], [9.514, 6.422, 11.108], [8.202, 7.342, 10.86], [7.779, 3.534, 10.711], [2.359, 8.952, 11.553], [2.164, 1.002, 8.256], [6.638, 3.802, 11.803], [2.068, 5.464, 8.679], [9.436, 2.351, 12.943], [3.634, 0.927, 10.485], [7.022, 4.81, 12.989], [8.352, 6.4, 7.908], [6.032, 5.204, 6.792], [10.206, 9.215, 9.05], [9.184, 3.251, 22.651], [1.678, 10.112, 22.032], [1.736, 1.558, 20.419], [9.903, 6.568, 18.364], [7.916, 3.862, 17.649], [2.378, 5.05, 20.429], [3.121, 8.512, 22.48], [10.255, 8.518, 20.201], [10.14, 5.179, 20.63], [0.395, 10.355, 16.662], [9.762, 8.596, 24.295], [5.675, 3.634, 21.228], [1.709, 1.517, 23.957], [2.89, 1.476, 22.294], [8.859, 1.901, 18.269], [4.926, 5.644, 21.407], [5.722, 6.884, 16.186], [3.938, 3.294, 22.446], [8.495, 1.333, 22.446], [0.227, -0.054, 20.365], [9.748, 1.654, 16.52], [6.619, 4.668, 23.191], [5.711, -0.032, 21.404], [4.334, 1.3, 20.649], [9.575, 6.946, 22.41], [7.021, 7.659, 24.222], [5.746, 6.532, 23.27], [10.112, 3.476, 18.713], [9.689, 10.087, 22.155], [1.313, 3.468, 22.157], [1.79, 8.564, 24.11], [9.382, 1.49, 20.561], [2.04, 6.558, 18.482], [0.435, 6.838, 23.87], [1.532, 6.727, 22.172], [6.949, 1.463, 18.243], [5.916, 7.261, 20.272], [7.552, 4.369, 20.651], [1.701, 4.943, 24.18], [3.394, 1.5, 18.773], [6.622, 2.627, 15.565], [0.192, 4.303, 14.85], [5.991, 3.046, 17.309], [6.604, 8.668, 16.89], [8.528, 5.155, 22.412], [4.296, 1.923, 17.05], [1.024, 3.527, 20.098], [2.993, 3.529, 14.534], [0.866, 6.875, 20.112], [2.832, 5.088, 22.471], [0.321, 3.3, 23.851], [5.902, 8.002, 14.467], [8.191, 8.455, 22.817], [9.704, 1.335, 24.139], [3.195, 8.429, 18.384], [3.925, 8.129, 16.533], [7.313, 6.608, 19.03], [7.188, 10.249, 22.815], [3.577, 5.084, 18.435], [9.725, 5.126, 24.192], [5.262, 0.269, 13.873], [5.205, 8.303, 22.033], [7.281, 6.861, 21.807], [2.679, 8.249, 20.498], [3.75, 6.679, 23.532], [4.116, -0.064, 22.718], [4.872, 3.596, 19.377], [2.331, 3.394, 18.519], [8.67, 5.093, 19.033], [6.648, 1.873, 21.702], [4.614, 5.752, 14.737], [0.496, 10.185, 23.745], [4.128, 10.144, 18.503], [8.172, 4.009, 14.837], [1.567, 2.843, 16.162], [9.445, 8.85, 16.294], [5.09, 6.782, 12.638], [8.395, 8.548, 18.293], [5.096, 10.168, 16.026], [6.669, 9.18, 20.117], [8.197, 8.084, 14.401], [5.224, 5.009, 17.197], [0.823, 5.172, 12.214], [9.983, 3.334, 10.868], [6.152, 2.449, 12.559], [2.649, 5.105, 16.541], [0.816, 7.045, 16.406], [10.028, 6.646, 14.075], [1.333, 0.922, 14.956], [1.746, 0.981, 17.711], [4.552, 6.918, 18.887], [9.734, 0.019, 18.532]]}, "notes_on_the_results": {"known_limit": "Where our DFT code holds a lanthanide's 4f shell in the core, it uses pslibrary's PAW files with an added f projector. That projector was set by agreement with VASP, so a repeat in VASP isn't wholly independent. "}, "run_times": ["melt and quench of 2 cells with the learned potential PET-MAD, 64 runs (164 atoms): 2,078 to 4,706 s each on 4 vCPUs (AMD EPYC, Intel Xeon).", "r²SCAN relaxation in our DFT code, 128 runs (164 atoms): 149 to 1,070 s each on 16 vCPUs (AMD EPYC, Intel Xeon).", "HSE06 single point in our DFT code, 4 runs (164 atoms): 526 to 915 s each on 16 vCPUs (AMD EPYC, Intel Xeon)."]}